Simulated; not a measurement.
{"formula": "BiNiO3", "space_group": "R3", "property": "magnetic ordering temperature, exchange couplings and magnons", "method": {"name": "r²SCAN linear response, with a classical Monte Carlo", "program": "The DFT code and UppASD 6.0.2"}, "notes": ["These values belong to the calculated collinear order, which may well not be the real one, and another order would have others.", "The spins are turned slightly, with all the electrons free to relax, and the energy is mapped on E = −Σ J e·e over pairs of unit vectors, so a positive J favours parallel spins.", "The response leaves out the U with which the crystal was relaxed.", "The Curie–Weiss temperature is much rougher than an ordering temperature, and can have the wrong sign where couplings compete.", "A coupling's neighbours are the number of such pairs that an atom of its first site has, on average.", "An element's sites are numbered as they come in the structure.", "The values leave out spin–orbit coupling.", "The remaining notes are on the crystal's structure and ground state.", "The crystal's structure is within 0.1 Å of space group R3c.", "r²SCAN+U can choose the wrong magnetic order, or give one to a crystal that really has none."], "caution": "Some of these results are doubtful; see the notes after them.", "values": {"curie_temperature_K": 219, "mean_field_temperature_K": 364, "curie_weiss_temperature_K": 91, "model_keeps_the_order": true, "magnon_bandwidth_meV": 630, "mean_spins_with_what_they_induce_μB": {"Ni1": 1.53, "Ni2": 0.47}, "chief_couplings": [{"pair": "Ni1–Ni2", "distance_Å": 3.84, "neighbours": 3, "J_meV": 18.2}, {"pair": "Ni1–Ni2", "distance_Å": 3.89, "neighbours": 3, "J_meV": 18.2}, {"pair": "Ni1–Ni2", "distance_Å": 6.69, "neighbours": 3, "J_meV": 0.9}, {"pair": "Ni1–Ni1", "distance_Å": 5.47, "neighbours": 6, "J_meV": -1.3}, {"pair": "Ni1–Ni1", "distance_Å": 5.47, "neighbours": 6, "J_meV": 0.2}, {"pair": "Ni1–Ni1", "distance_Å": 7.74, "neighbours": 6, "J_meV": -6.0}, {"pair": "Ni2–Ni2", "distance_Å": 5.47, "neighbours": 6, "J_meV": 0.6}, {"pair": "Ni2–Ni2", "distance_Å": 5.47, "neighbours": 6, "J_meV": -0.2}]}, "measured": ["Measured on BiNiO3 (perovskite, P-1): Curie temperature 290 K.", "Measured on BiNiO3 (perovskite, P-1): Curie-Weiss temperature -262 K."], "structure": {"cell": {"a": 5.478, "c": 13.364}, "sites": [["Bi", "3a", 0, 0, 0], ["Bi", "3a", 0, 0, 0.4988], ["Ni", "3a", 0, 0, 0.2258], ["Ni", "3a", 0, 0, 0.7226], ["O", "9b", 0.1079, 0.7627, 0.7962], ["O", "9b", 0.1117, 0.3565, 0.298]], "relaxed_in": "r²SCAN+U (U = 2.4 eV on Ni)", "starting_structure": "a calculated one from the Materials Project"}, "ground_state": {"method": "r²SCAN+U", "program": "dft", "energy_above_hull_meV_per_atom": 75, "magnetic_order": "ferromagnetic", "kind_of_order_is_decided_in_this_method": false}, "notes_on_the_results": {"notes": ["An oxide or a halide without a gap is often a false metal, whose couplings can be far from the real crystal's.", "In this calculation it is a metal.", "All of one atom's couplings add up to: Ni1 +69.4, Ni2 +114 meV. The model fades them out between 7 and 14 Å, and each sum is of the faded ones, though the chief couplings are given whole.", "In the model this order is stable against every small turn, so no spiral, canting or other order lies lower.", "Pairs with the small moments of Ni2 carry 83% of the couplings. Such moments change their size as they turn, which the model leaves out, so the temperatures are rough.", "The magnons are from linear spin-wave theory without anisotropy, and the stiffness D of ħω = Dq² is 167 meV Å², the geometric mean of three principal values that run from 150 to 220. That is an exchange stiffness A of 1.2 pJ/m. But that isn't given as a value, since its k-mesh doesn't give the distant couplings on which a metal's long waves depend. The higher magnons would be broadened by the electrons' spin flips.", "The response is on a k-mesh of 216 points, with a smearing of 0.05 eV. The DFT code warned that this mesh is coarse for partly filled bands, so the couplings may be far off.", "The remaining notes are on the crystal's structure and ground state.", "Started from a learned potential's guess instead, DFT relaxes the crystal into another form, with space group R3 and 12.31 Å³ per atom, which is 38 meV per atom lower.", "The Ni ions lie on a symmetry axis and, by a rough count from the net moment, may have their d level partly filled, and no run started from a Jahn–Teller distortion that alternates from ion to ion. So r²SCAN+U could have missed a gap that needs such a distortion, or an order of the orbitals or charges.", "The crystal comes out as a metal with its U, which suits insulators: a U favours moments, and an order of charges or orbitals that would open a gap can be missed."]}, "run_times": {"this_property": ["r²SCAN single point (10 atoms, 5×5×5 k-mesh, spin-polarised, light settings): 18 s on 4 vCPUs (AMD EPYC).", "r²SCAN single point with exchange couplings (10 atoms, 6×6×6 k-mesh, spin-polarised): 13 min on 4 vCPUs (Intel Xeon).", "UppASD, classical Heisenberg Monte Carlo temperature scan with the model's ground state and spin waves (2 spins and 202 couplings per cell, supercells of some thousands of spins): 1.9 min on 2 vCPUs (Intel Xeon).", "Together these used 56 vCPU-minutes."]}}